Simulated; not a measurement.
{"formula": "AuBr", "space_group": "I4_1/amd", "property": "phonon spectrum", "method": {"name": "harmonic phonons by finite displacements in r²SCAN+rVV10", "program": "Our DFT code for the forces and phonopy 4.13 for the interpolation, with our own scripts for the force constants and sums", "known_error": "In our tests of r²SCAN, 11 of 136 crystals with a measured structure had an imaginary mode, and in 7 crystals whose lowest mode was at 20i to 73i cm⁻¹, VASP's lay within 9 cm⁻¹ of it."}, "notes": ["The force constants are from frozen waves at 4 distinct wavevectors, on a superlattice that is at least 13 Å across.", "The LO–TO splitting is from Born charges and ε∞ found by perturbation theory in our DFT code with r²SCAN.", "The zone's boundary is listed only where a wave doubles the cell.", "The dispersion's lines are in the reciprocal axes of the conventional cell, and run from Γ up to the wave that doubles the primitive cell. A point with * is interpolated, which is least sure for the lowest branches, and can make a real mode imaginary. At ζ = 0 the longitudinal modes have their shift for that direction.", "A negative frequency is an imaginary one.", "Wavevectors q are in the reciprocal axes of the conventional cell.", "The values leave out spin–orbit coupling.", "The remaining notes are on the crystal's structure and ground state.", "A real form can lie above another if it is made at high pressure or temperature. DFT can also misrank two forms, as r²SCAN puts rutile above anatase, and hcp Co above bcc.", "In our tests on compounds of Rh, Ir, Pd, Pt or Au with oxygen or a halogen, the gap in r²SCAN+rVV10 was typically 30 to 50% narrower than HSE06's, which may itself be too wide.", "With spin–orbit coupling a gap in r²SCAN+rVV10 is usually too narrow, so it needn't be nearer the real one than the gap without."], "caution": "Some of these results are doubtful; see the notes after them.", "values": {"has_imaginary_modes": true, "most_imaginary_frequency_cm-1": -15, "most_imaginary_at": "q = (0, 0, 1)", "highest_frequency_cm-1": 244, "optical_frequencies_at_gamma_cm-1": [15, 15, 29, 30, 41, 41, 42, 55, 59, 70, 70, 82, 82, 186, 186, 189, 195, 233, 233, 235, 241], "frequencies_at_zone_boundary_cm-1": {"q = (0, 0, 1)": [-15, -15, 10, 10, 24, 24, 30, 30, 34, 34, 34, 34, 57, 57, 103, 103, 188, 188, 190, 190, 233, 233, 241, 241], "q = (1/2, 0, 1/2)": [10, 12, 17, 22, 24, 28, 33, 33, 34, 37, 44, 53, 55, 56, 87, 93, 187, 190, 193, 195, 233, 234, 235, 241], "q = (1/2, 1/2, 0)": [13, 13, 22, 22, 29, 29, 31, 31, 37, 37, 39, 39, 74, 74, 75, 75, 189, 189, 198, 198, 235, 235, 236, 236]}, "dispersion_cm-1": {"(ζ, 0, 0)": {"ζ = 0": [0, 0, 0, 15, 15, 29, 31, 41, 41, 42, 55, 59, 70, 70, 82, 82, 186, 186, 189, 195, 233, 235, 237, 241], "ζ = 1/4*": [4, 4, 15, 18, 21, 29, 30, 37, 40, 41, 49, 57, 65, 75, 76, 85, 187, 189, 189, 197, 233, 235, 237, 241], "ζ = 1/2*": [6, 11, 14, 22, 24, 31, 31, 33, 35, 38, 39, 50, 55, 64, 86, 93, 187, 189, 192, 198, 233, 234, 237, 240], "ζ = 3/4*": [-6, 11, 15, 18, 23, 24, 30, 31, 32, 33, 36, 42, 51, 59, 98, 100, 188, 188, 192, 194, 233, 233, 240, 241], "ζ = 1": [-15, -15, 10, 10, 24, 24, 30, 30, 34, 34, 34, 34, 57, 57, 103, 103, 188, 188, 190, 190, 233, 233, 241, 241]}, "(ζ, ζ, 0)": {"ζ = 0": [0, 0, 0, 15, 15, 29, 31, 41, 41, 42, 55, 59, 70, 70, 82, 82, 186, 186, 189, 195, 233, 235, 237, 241], "ζ = 1/8*": [3, 8, 13, 16, 16, 30, 30, 39, 40, 42, 53, 57, 70, 70, 81, 81, 187, 188, 189, 196, 233, 235, 237, 241], "ζ = 1/4*": [6, 14, 18, 18, 25, 27, 30, 35, 37, 40, 47, 52, 70, 71, 80, 80, 187, 190, 191, 198, 234, 235, 236, 240], "ζ = 3/8*": [9, 16, 21, 23, 24, 31, 31, 33, 35, 35, 41, 45, 71, 72, 77, 77, 188, 189, 195, 199, 234, 235, 236, 238], "ζ = 1/2": [13, 13, 22, 22, 29, 29, 31, 31, 37, 37, 39, 39, 74, 74, 75, 75, 189, 189, 198, 198, 235, 235, 236, 236]}, "(0, 0, ζ)": {"ζ = 0": [0, 0, 0, 15, 15, 29, 31, 41, 41, 42, 55, 59, 70, 70, 82, 82, 186, 186, 189, 195, 233, 233, 238, 241], "ζ = 1/4*": [-2, -2, 15, 15, 19, 29, 29, 39, 39, 42, 55, 57, 61, 61, 88, 88, 187, 187, 192, 192, 233, 233, 240, 240], "ζ = 1/2*": [-2, -2, 14, 14, 23, 30, 30, 33, 33, 40, 49, 49, 50, 60, 96, 96, 187, 187, 187, 196, 233, 233, 238, 243], "ζ = 3/4*": [-9, -9, 11, 11, 18, 28, 28, 30, 32, 37, 39, 39, 51, 62, 101, 101, 185, 188, 188, 195, 233, 233, 239, 243], "ζ = 1": [-15, -15, 10, 10, 24, 24, 30, 30, 34, 34, 34, 34, 57, 57, 103, 103, 188, 188, 190, 190, 233, 233, 241, 241]}}, "density_of_states": {"bin_width_cm-1": 20, "percent_of_modes": [13, 28, 13, 5, 7, 0, 0, 0, 0, 17, 0, 14, 3], "percent_imaginary": 0.2}, "mean_frequency_cm-1": null, "zero_point_energy_meV_per_atom": null, "vibrational_entropy_J_per_K_mol_atoms": null, "isochoric_heat_capacity_J_per_K_mol_atoms": null}, "structure": {"origin_choice": 2, "cell": {"a": 6.946, "c": 9.143}, "sites": [["Au", "8c", 0, 0, 0], ["Br", "8e", 0, 0.25, 0.1848]], "relaxed_in": "r²SCAN+rVV10", "starting_structure": "a measured one from the Crystallography Open Database"}, "ground_state": {"method": "r²SCAN+rVV10", "program": "our DFT code", "energy_above_hull_meV_per_atom": 34, "magnetic_order": "none"}, "notes_on_the_results": {"notes": ["There are imaginary modes at 1 of the 4 wavevectors that were calculated. The lowest calculated mode is 15i cm⁻¹ at the zone-boundary point q = (0, 0, 1). It has 100% of its kinetic energy on Br, and moves the atoms mostly perpendicular to c. Br moves furthest. So the crystal would probably distort at 0 K, unless zero-point motion prevents it. Heat can make such a structure stable, which harmonic phonons can't show.", "The optical frequencies at Γ are without the shift of the longitudinal modes, which takes none above the highest.", "The sums over the modes don't count as values, since they need every mode to be real. With every imaginary mode, which is 0.2% of all, taken as a real one of the same size, the sums over the zone give a mean frequency of 98 cm⁻¹, a zero-point energy of 18.2 meV per atom, and at 298 K an entropy of 55.9 and a heat capacity of 24.2 J/(K·mol of atoms). The lowest gap in the spectrum runs from 103 to 185 cm⁻¹.", "The remaining notes are on the crystal's structure and ground state.", "Another structure of this formula, a measured one (COD 1510610) in space group P4_2/ncm, lies 25 meV per atom below the crystal."]}, "run_times": {"this_property": ["Our DFT code, r²SCAN+rVV10 single point (8 atoms, 128 k-points): 10 s on 4 vCPUs (AMD EPYC).", "Our DFT code, r²SCAN+rVV10 single point, 21 runs: from 8 s (8 atoms, 128 k-points) to 24 s (16 atoms, 64 k-points) on 16 vCPUs, summing to 5.3 min.", "Our DFT code, r²SCAN DFPT permittivity and Born charges with their ground state (8 atoms, 75 k-points, further k-points of its own for the field's response): 23 s on 16 vCPUs (AMD EPYC).", "phonopy, phonon spectrum and thermal properties from given force constants (8 atoms): 2 s on 4 vCPUs (Intel Xeon).", "phonopy, phonon density of states from given force constants (8 atoms): 2 s on 4 vCPUs (Intel Xeon).", "phonopy, phonon dispersion from given force constants (8 atoms): 1 s on 4 vCPUs (Intel Xeon).", "Together these used 92 vCPU-minutes."]}}